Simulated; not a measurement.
{"what": "Modifying a surface, as before an etch: O replaced by 2 F, on bare α-Al₂O₃(0001)", "coverage": "7 exchanges in the cell, which is 5.1 per nm², or 1 for each (1×1) cell of the unreconstructed face", "series": "The coverage changes, through 1, 4, 7, 10 and 14 in the cell.", "method": "Plane-wave PAW DFT in our DFT code, with a smooth cutoff centred on 570 eV, a Γ-centred 2×2 mesh, a dipole correction, and Gaussian smearing of 0.02 eV, extrapolated to zero. Slabs and gases were relaxed in r²SCAN+rVV10. RPBE, rev-vdW-DF2 and HSE06 are single points on the r²SCAN+rVV10 structures and lattice, and of those only rev-vdW-DF2 has dispersion. The cell keeps the untreated lattice, so a modified layer can be strained. Energies have no zero-point, thermal or spin–orbit terms, and none is a barrier. Each slab's energy had a search for lower electronic states, spin-polarised ones included (a lighter one in HSE06). Each gas is the lowest of a few shapes, in each functional's own lowest spin, which needn't be the measured ground state.", "starting_surface": "Al₅₆O₈₄, over 137.0 Å². The slab was cut from the bulk crystal, with 4 Al–O₃–Al layers, of which the lowest is held. Its back is bare and relaxed.", "search": "Basin hopping with short anneals, on the learned potentials PET-MAD-XS and PET-MAD-S (1.6), which have no spin, tried 55,276 structures, with the added atoms on the surface, in its bonds and beneath it. From the lowest, 200 more were tried on another learned potential. The lowest structures at a neighbouring coverage (after a further search) and with other added elements were also tried here, first on a learned potential. The structure shown was missed by this coverage's own search, and found by a further search from a neighbouring coverage's lowest. The surface's own atoms could move, but none was added or lost beyond the exchange, which fixes only the net composition. A structure didn't count if a molecule had come off, if two like added atoms had bonded, if one lay among the held atoms, or if it stood over 6 Å above the starting top. DFT calculated 25 of them and relaxed 18, with PET-MAD-S choosing the optimiser's steps. The lowest in this cell needn't be the real surface's form, nor one that it can reach.", "known_errors": "This surface's values haven't been checked against measurements. On elemental metals, r²SCAN+rVV10 overbound 14 measured adatoms by a mean 12% of their bonds (0.41 eV), and RPBE erred by 5%. Against nine measured enthalpies of reactions among main-group gases, the bare electronic energies were off by a mean 2% (0.16 eV) in r²SCAN+rVV10, 8% in RPBE, 5% in rev-vdW-DF2 and 2% in HSE06. Against four of tungsten's fluorides, which also lack spin–orbit coupling, r²SCAN+rVV10 overbound by a mean 7% (0.9 eV). Removal energies haven't been checked against measurements, and aren't etch rates. They can jump by several eV between coverages, with how well the hole heals. Of about 1,600 whose remaining atoms another calculation also reached, a fifth were over 10% lower with the rest in its lowest known form. RPBE's removal energies can be far below the others'. In one test each on Si, TiN and HfO₂, relaxing the slabs in RPBE at its own volume raised them by 1, 5 and 19% (up to 0.65 eV), which closed under a fifth of that difference. A second search, twice as hard and from another seed, ended over 0.05 eV a cell above or below the first in 3 of 78 plain overlayers, and in 33 of 76 rebuilt layers. Those 33 differed by a median 3% of the mean reaction energy (0.04 eV), and four by over 10%. On the same structures and one k-point, VASP differed from our DFT code by a mean 0.7% in both 173 reaction energies (0.01 eV) and 100 removal energies (0.03 eV). Lower structures can still have been missed. A rebuilt layer's shift of levels depends on the structure that its search ended in, which all the methods share. In 76 such layers a second search moved it by a mean 22% (0.24 eV) in r²SCAN+rVV10, and by up to 2 eV, with a change of sign. It moved 78 plain overlayers' shifts by a mean 4%, and seven of those by 0.05 to 0.5 eV.", "lowest_structure_in_r²SCAN+rVV10": "Back bonds broken in the cell, besides those of the atoms that were exchanged: 0. Added atoms that lie beneath a neighbour: 0. Atoms other than H, N, O, S and halogens that lie over 1.2 Å from the starting places that they best match: 3 Al (up to 5.7 Å). New bonds among the surface's own atoms: 7 Al–O.", "reaction_energies_eV (negative is downhill)": [{"reaction": "O(surface) + 2 HF(g) → 2 F(surface) + H₂O(g)", "mean_from_the_starting_surface": {"r²SCAN+rVV10": -2.78, "RPBE": -2.38, "rev-vdW-DF2": -2.55, "HSE06": -2.53}, "methods_on_its_sign": "they agree", "mean_from_4_to_7_in_the_cell": {"r²SCAN+rVV10": -2.55, "RPBE": -2.1, "rev-vdW-DF2": -2.29, "HSE06": -2.29}}, {"reaction": "O(surface) + F₂(g) → 2 F(surface) + 1/2 O₂(g)", "mean_from_the_starting_surface": {"r²SCAN+rVV10": -5.92, "RPBE": -5.42, "rev-vdW-DF2": -5.55, "HSE06": -5.73}, "methods_on_its_sign": "they agree"}], "taking_off_an_atom": {"about": "The energy to take one atom of the surface into the gas, alone or with ligands from within 5 Å. PET-MAD-S ranked up to 12 unlike atoms that have enough within that reach, mostly with only their own and the nearest others, and DFT relaxed what the easiest of those left behind. That had no further search, so each value is an upper bound on its reaction's energy in this cell. A lone atom was taken from a modified site. Bonds and moves are net changes, since a like atom can drop into the hole. Only these products were tried.", "from_this_surface": [{"leaves_as": "AlF₃(g)", "its_unpaired_electrons_in_r²SCAN+rVV10": 0, "energy_eV": {"r²SCAN+rVV10": 4.66, "RPBE": 3.03, "rev-vdW-DF2": 4.1, "HSE06": 3.87}, "methods_on_the_sign": "they agree", "bonds_cut": {"Al–O": 3, "Al–F": 3}, "its_ligands": "It had 3 of its 3 ligands already.", "atoms_tried": 12, "largest_move_of_the_rest_Å": 0.86, "with_the_rest_in_its_lowest_known_form": {"about": "Another calculation reached a lower structure of the remaining atoms, by taking AlF₃ off the surface with O replaced by 2 F (7 in the cell), in another structure of that surface. Getting there from this one may take several hops, which weren't calculated.", "energy_eV": {"r²SCAN+rVV10": 4.33, "RPBE": 2.81, "rev-vdW-DF2": 3.78, "HSE06": 3.6}}}]}, "the_modified_layer": {"about": "All in r²SCAN+rVV10, as means over each group. For the surface's own atoms, two numbers are the values before and after the modification. Bonds are judged by distance. A back bond joins two of the starting surface's atoms, other than H and terminal groups, and counts as broken once it's 25% longer or another atom has gone into it. ICOHP (more negative for a stronger covalent bond, and not a bond energy) and the bond order ICOBI come from our DFT code's own, still provisional projection, and compare only between bonds of the same elements. Bader's charges are left out where their basins are in doubt. Löwdin's depend on the projection, and show only trends.", "added_atoms": [{"atoms": "13 F, bonded to 2 Al", "height_over_those_Å": 1.03, "Bader_charge_e": -0.9, "Löwdin_charge_e": -0.46, "F–Al": {"length_Å": 1.833, "range_Å": [1.76, 2.02], "ICOHP_eV": -5.05, "ICOBI": 0.37}}, {"atoms": "1 F, bonded to 1 Al", "height_over_those_Å": 1.42, "Bader_charge_e": -0.88, "Löwdin_charge_e": -0.54, "F–Al": {"length_Å": 1.66, "ICOHP_eV": -7.58, "ICOBI": 0.63}}], "lowest_and_highest_added_atom_over_the_starting_top_Å": [-0.22, 2.35], "mean_distance_to_the_nearest_like_added_atom_Å": {"F": 2.67}, "the_surface's_atoms": [{"atoms": "11 Al, bonded to 1 F of the added atoms", "rise_Å": 0.09, "Bader_charge_e": [2.59, 2.6], "change_of_Löwdin_charge_e": 0.03, "back_bonds_an_atom": {"before": 5.2, "kept": 4.5, "lost_in_the_exchange": 0.7}, "kept_back_bonds": {"to": "O", "length_Å": [1.861, 1.873], "ICOHP_eV": [-5.13, -5.01], "ICOBI": [0.444, 0.431]}}, {"atoms": "5 Al, bonded to 2 F of the added atoms", "rise_Å": 0.3, "Bader_charge_e": [2.58, 2.61], "change_of_Löwdin_charge_e": 0.06, "back_bonds_an_atom": {"before": 4.8, "kept": 3.4, "lost_in_the_exchange": 1.4, "new": {"O": 0.2}}, "kept_back_bonds": {"to": "O", "length_Å": [1.849, 1.881], "ICOHP_eV": [-5.31, -4.98], "ICOBI": [0.479, 0.441]}}, {"atoms": "2 Al, bonded to 3 F of the added atoms", "rise_Å": 1.08, "Bader_charge_e": [2.55, 2.62], "change_of_Löwdin_charge_e": 0.01, "back_bonds_an_atom": {"before": 3.0, "kept": 0.0, "lost_in_the_exchange": 3.0, "new": {"O": 3.0}}}], "broken_back_bonds_in_the_cell": 0}, "levels_eV": {"about": "The edges are the highest filled and lowest empty levels on the mesh, from the vacuum over the top face. The whole slab's are often states of its untreated back, so the upper half's take only levels with a third or more of their weight above about the starting slab's middle, and can jump by 1 eV or more as a level crosses that share. They are a thin slab's, which may be surface states, and aren't the bulk's ionisation energy or electron affinity.", "edges": {"r²SCAN+rVV10": {"before": {"whole_slab": [-6.65, -1.29], "upper_half": [-6.65, -1.29]}, "after": {"whole_slab": [-8.07, -2.65], "upper_half": [-8.07, -1.91]}}, "HSE06": {"before": {"whole_slab": [-7.37, -1.19], "upper_half": [-7.37, -1.19]}, "after": {"whole_slab": [-8.94, -2.67], "upper_half": [-8.95, -1.8]}}}, "rise_of_the_vacuum_level_over_the_held_atoms'_potential": {"r²SCAN+rVV10": 1.45, "RPBE": 1.43, "rev-vdW-DF2": 1.37, "HSE06": 1.55}}, "other_structures": {"others_that_r²SCAN+rVV10_relaxed_to_within_0.01_to_0.2_eV_a_cell": 2, "some_with_other_sites_or_bonds (which needn't be the next lowest)": [{"r²SCAN+rVV10_energy_above_this_one_eV_a_cell": 0.02, "added_atoms": "12 F bonded to 2 Al; 1 F bonded to 1 Al; 1 F bonded to 3 Al, with at least one of those over 0.6 Å above it. Broken bonds of the surface's own: 0. New ones: 6."}, {"r²SCAN+rVV10_energy_above_this_one_eV_a_cell": 0.29, "added_atoms": "10 F bonded to 2 Al; 2 F bonded to 1 Al; 2 F bonded to 3 Al, with at least one of those over 0.6 Å above it. Broken bonds of the surface's own: 0. New ones: 5."}, {"r²SCAN+rVV10_energy_above_this_one_eV_a_cell": 0.44, "added_atoms": "14 F bonded to 2 Al. Broken bonds of the surface's own: 0. New ones: 7."}]}, "structure": {"about": "Relaxed in r²SCAN+rVV10, in Cartesian Å, and without its 63 deepest atoms.", "cell": [[12.576, 0.0, 0.0], [-6.288, 10.891, 0.0], [0.0, 0.0, 26.0]], "added": ["F 1.54 0.70 11.12", "F -0.27 2.48 10.75", "F -2.90 5.27 10.74", "F 9.48 2.82 10.67", "F -3.97 7.88 10.66", "F 10.48 0.32 10.63", "F -1.12 7.37 10.63", "F 5.10 2.82 8.59", "F 3.08 4.61 8.58", "F 7.05 0.46 8.57", "F -2.27 10.80 8.57", "F 6.11 5.12 8.56", "F 0.59 4.29 8.56", "F 4.21 7.36 8.54"], "others": ["Al 10.86 2.01 9.86", "Al -2.70 6.79 9.83", "Al 1.12 1.45 9.70", "Al 9.03 4.10 9.37", "Al -4.52 8.79 9.17", "Al -0.04 7.32 9.14", "Al 3.65 10.38 9.12", "O -4.81 10.47 8.70", "O -0.41 1.41 8.66", "O 2.35 9.34 8.66", "O 2.43 1.96 8.65", "O 1.50 6.68 8.64", "O -1.98 3.50 8.64", "O 8.76 5.80 8.63", "O 7.74 3.17 8.61", "O -0.26 8.93 8.58", "O -1.35 6.21 8.57", "O -2.92 8.18 8.57", "O 6.82 7.77 8.57", "O 9.68 1.17 8.55", "O 5.12 9.73 8.54", "Al 3.53 3.08 7.80", "Al 2.67 7.78 7.79", "Al 8.08 1.63 7.75", "Al 7.19 6.24 7.73", "Al -1.75 9.35 7.71", "Al -0.92 4.64 7.70", "Al 6.25 10.81 7.68", "Al 0.93 9.86 7.47", "Al 6.30 3.65 7.46", "Al 5.39 8.27 7.43", "Al 1.79 5.22 7.43", "Al 2.68 0.54 7.43", "Al 10.78 2.05 7.21", "Al -2.69 6.73 7.19", "O 3.86 1.67 6.51", "O 4.69 4.08 6.51", "O 6.70 2.06 6.50", "O 2.96 6.34 6.50", "O 2.19 3.61 6.49", "O -3.19 9.81 6.49", "O -0.68 10.31 6.48", "O 8.37 0.13 6.48", "O 1.31 8.28 6.48", "O 1.10 0.94 6.47", "O 5.80 6.70 6.47", "O 0.19 5.63 6.47", "O 7.46 4.80 6.47", "O 3.81 8.72 6.45", "O -0.61 3.22 6.45", "O -2.29 5.11 6.44", "O 6.57 9.43 6.43", "O 9.20 2.53 6.42", "O 8.31 7.18 6.42", "O -1.51 7.90 6.42", "O 11.19 0.47 6.40", "Al 4.48 5.70 5.65", "Al 5.39 1.06 5.65", "Al 0.93 2.58 5.62", "Al 3.57 10.34 5.60", "Al 0.03 7.27 5.59", "Al -4.49 8.83 5.59", "Al 8.95 4.15 5.58", "Al 3.60 3.13 5.20", "Al 2.71 7.78 5.18", "Al 8.08 1.54 5.16", "Al 7.16 6.22 5.15", "Al -1.78 9.35 5.14", "Al 6.29 10.88 5.13", "Al -0.89 4.67 5.12"]}, "run_times": ["r²SCAN+rVV10 relaxation of the starting surface in our DFT code, with other functionals' single points (140 atoms): 652 s on 16 vCPUs (AMD EPYC).", "r²SCAN+rVV10 relaxations of a gas in our DFT code, with other functionals' single points, 5 runs (2 to 4 atoms): 85 to 1,851 s each on 8 vCPUs (AMD EPYC).", "relaxations with the treatment undone, on the learned potential PET-MAD-S (1.6): 122 s on 16 vCPUs (AMD EPYC 9755).", "HSE06 single points in our DFT code, from r²SCAN+rVV10's states (140 atoms): 32 s on one H200.", "basin hopping on the learned potentials PET-MAD-XS and PET-MAD-S (1.6), 4 runs (147 atoms): 7,662 to 11,968 s each on 16 vCPUs (AMD EPYC).", "random changes to structures, with no calculation: 14 s on 4 vCPUs (Intel Xeon).", "relaxations with a learned potential, and not DFT, 4 runs (147 atoms): 3 to 24 s each on one shared H100.", "r²SCAN+rVV10 relaxations of a coverage's candidates in our DFT code, with other functionals' single points, 3 runs (147 atoms): 1,334 to 2,025 s each on 16 vCPUs (AMD EPYC, AMD EPYC 9755).", "basin hopping on the learned potentials PET-MAD-XS and PET-MAD-S (1.6) (147 atoms): 5,979 s on 32 vCPUs (Intel Xeon).", "r²SCAN+rVV10 relaxations of the surfaces that products leave behind, in our DFT code, with other functionals' single points (143 atoms): 761 s on 16 vCPUs (AMD EPYC 9755).", "HSE06 single points in our DFT code, from r²SCAN+rVV10's states (147 atoms): 65 s on one H100."]}